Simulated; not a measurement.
{"film": "Ni2Al3", "face": "Ni₂Al₃(10-11)", "precursor": "NiCp2", "co_reactants": ["AlH3(N(CH3)3)"], "abbreviations": {"CpH": "cyclopentadiene, C5H6", "Cp": "cyclopentadienyl, C5H5"}, "about": "A calculated cycle of thermal atomic layer deposition (ALD), in growth on one face of the film itself, so it says nothing of nucleation on another material. Its values are calculated, and use a measurement only where they say so. The precursor and the process may never have been tried, and volatility wasn't calculated. * marks an adsorbed species, (g) a gas and (s) a solid. Formulas show which atoms are joined, and no multiple bonds.", "caveat": "In rev-vdW-DF2's tests of this slab with Cl, CO and an adatom, a finer k-mesh than the energies' moved an energy of adsorption by up to 0.01 eV (0.9%), a wider cell (where the site was the same) by 0.01 eV (0.9%), and more held layers by 0.04 eV (2.9%), where the percentages are of those energies' mean size.", "series": ["Thermal ALD on Ni₂Al₃(10-11) with AlH3(N(CH3)3), in which the metal's precursor changes", "Thermal ALD on Ni₂Al₃(10-11) from NiCp2, in which the co-reactant changes", "Thermal ALD from NiCp2 and AlH3(N(CH3)3), in which the film or its face changes"], "conditions": "NiCp2 at 10 Pa for 2 s, then AlH3(N(CH3)3) at 100 Pa for 10 s, each followed by 5 s in vacuum.", "method": {"slab": "The slab was cut from the crystal at rev-vdW-DF2's lattice (a = 4.023, c = 4.895 Å), and is 8.5 Å thick, with its lowest 56% of atoms held and Al outermost. In rev-vdW-DF2 it had the lowest surface energy of 27 endings of 9 low-index faces that aren't polar, each in its smallest cell, at chemical potentials midway between those of the film's equilibria with its two neighbouring solids.", "dft": "Plane-wave PAW DFT in our DFT code. Each adsorbed fragment and each step was calculated alone on a slab about 11 to 14 Å wide. Learned potentials proposed poses and paths, and rev-vdW-DF2 gave the structures and the adsorbates' harmonic vibrations. r²SCAN+rVV10, optB88-vdW and RPBE are single points on those. optB88-vdW is close kin to rev-vdW-DF2, so their agreement shows little. RPBE has no dispersion, and can leave a molecule unbound on those structures, which acts as a false barrier to its landing, so its kinetics means little for bulky precursors.", "network": "The steps were listed by rule: the loss of each ligand, the scissions of small fragments, chosen transfers of H and of ligands, and the ways to volatile products. A step outside that list may be faster. A metal complex or silane that any of our cycles doses is taken only in the pose in which it lands, even where a step makes it on the face. Some have a form that is lower by 0.2 to about 2 eV, so such a step can be far too slow. A larger ligand breaks down only by the one or two routes that a rough search with the learned potential PET-MAD found easiest, and takes H in one order. That choice matters: for one Ru precursor, adding other cycles' carbon fragments cut the growth 7 to 600 times, and the precursor's own deposition thousands of times. The co-reactant by itself runs on all this cycle's steps, which depend on the precursor's ligands, so its own deposit, and whether growth counts as self-limited, can differ greatly between cycles on one face.", "rates": "Harmonic transition-state theory, on the adsorbates' own modes less a saddle's lowest, with those under 50 cm⁻¹ raised to that, and ideal gases with their full entropy. There's no tunnelling, and equivalent paths count once. Diffusion and a molecule's landing in its adsorbed state are assumed to have no barrier. An atom joins or leaves a solid, with no barrier, as a bare adatom. On a flat face a lone one usually lies well above the solid, so the last ligand may leave more easily at a real step or island. A metal atom can also do so with one of the face's O, as at a kink, and in a further run with one halogen. Either can give etching, which may or may not be real. Where DFT's layers of a compound film's own elements, or of Al or Zn, gather into islands, atoms also pass straight between those and the solids, which can speed etching as well as growth, though a step's values are a lone adatom's. Other atoms first have to leave theirs.", "simulation": "Our own mean-field rate equations, with 15 sites a nm² and nothing fitted to measurements, ran from the clean face for up to 100 cycles. Residues can go on building up for thousands, so even a growth that isn't marked as still changing may later fall, or stop. By-products never return, one with a metal, Si or B but no C or H leaves no faster than its vapour pressure in that functional allows (where it isn't also a reactant, and the calculated solids and 100 Pa of O2 can make it up; RPBE's is often many powers of ten above the others', and can give false etching), and the face keeps its structure. In a cycle, residues stay on top and block the face, and a solid that their chemical potentials favour is only noted. The precursor was also run by itself, on the steps that all its cycles on this face share, and once more with its metal's carbides, nitrides, oxides and phosphides free to grow and one atomic layer of the film within reach. Any carbon of its own can also become graphite, with no barrier, in a third such run, and in no other. In those three its own O, and its N except on a nitride, are crowded as its other fragments are. No other solid has a surface of its own, so the model can miss the growth of an oxide that ends a real window. The cycles ended sooner only where they repeated exactly, or were very slow to integrate. Any others are marked as still changing if their deposit varied by over 5% plus 0.005 atoms a nm² in the last 30, unless they swing. A swing's mean can depend on the time steps. The metal and each calculated compound of the film's two elements can grow, with no barrier to nucleation or to mixing, though a bare metal atom reaches a compound only through its pure solid, and one atomic layer of the earlier film can react in each cycle, or in the whole of a reactant's run by itself. Many windows rest on that depth. Bare foreign adatoms that are under 1e-20 a site name no solid, unless the face also holds islands of them, or bare carbon chains.", "crowding": "A fragment's binding weakens as in DFT's layers of it, or of one with the same two or more atoms other than H, and steeply beyond the densest, which a small cell can make too sharp for a large ligand. Any other, and NH3, is raised by the layer's spreading pressure times its van der Waals footprint, and if it's volatile by at most its binding. Any attraction in DFT's layers is left out, unless single atoms gather into islands. A gas with a calculated vapour pressure counts as volatile above 1e-4 Pa, a sharp switch that can itself start or stop the growth. Only this cycle's own layers lend their curves, so another cycle on this face may crowd the same fragment differently. A molecule that may lie on top of the layer takes almost no room, so one that evaporates slowly can pile up past a layer. A metal complex's saddle is raised as its reactants are, and any other by the mean of its two sides. There are no hydrogen bonds between unlike species, so NH3 and H2O are hindered too much. In 5678 of our rev-vdW-DF2 calculations of a fragment or a saddle in a layer of another, made after this rule was chosen, the mean rise was 0.52 eV, and 0.80 eV by this rule, whose mean error was 0.50 eV (77% of the rises' mean size). 40% of those layers were of O, CO, Cl or F, and 75% on pure metals. A full layer can jam, since a step's products need their whole size in it, which can give a false lack of growth. Growth can be very sensitive to those sizes: making one residue 7% smaller cut one cycle's a hundredfold, and giving fragments that differ only in H their own sizes, in place of one, moved some onsets by over 200 K, in several functionals alike. The model also assumes that H crowds only H, that bare metal atoms crowd only each other, that a co-reactant's own O, N, halogen, Si, B, Al or Zn species crowd only each other (but for O beside a halide or oxide precursor), and that all the rest crowd each other. In DFT's layers those groups do crowd each other. The assumption stands in for a real layer's defects and for reactions on top of it, so the groups' amounts can add up to more than a real face holds. One further run has a single group. Where a layer was calculated in two cells, and its lone fragment binds more strongly in the wider one than in the narrower, that gain is left out, as is any smaller repulsion. Once off its Al, the alane's amine is crowded with the precursor's residues, on its own layer's curve, but is raised by at most its binding."}, "checks_against_measurements": ["This model missed our pass mark against published processes (70% of each outcome right, and temperatures within 50 K, better than guessing their median and 75% in order). So did an earlier version, whose cases guided its changes. It ran at its own doses, on flat faces, and is fitted to no case, but wasn't built blind to any. Growth counted, self-limited or not, at any temperature that the paper tried, unless one foreign solid stayed favoured. The figures are rev-vdW-DF2's. Its new cases are too few for a pass. Of 6 processes that grew the metal, it grew it in 3, but all of those are just old cases with one more dose. In 6 that grew an oxide or a nitride, it grew no metal, but nothing else either. For 7 precursors, its temperatures of decomposition were a mean 219 K from the published ones (42% of the absolute temperature; +162 K with its sign), or 120 K (23%; +40 K) if their carbon can become graphite, against 85 K for guessing their median. Many of the published ones are only upper bounds, and one is disputed. On the old cases, which are no test of the changes, it grew the metal in 19 of the 24 that did (RPBE in 4, and rev-vdW-DF2 in 2 if every adsorbate crowds every other), and wrongly in 3 of the 11 that didn't. It was off by 78 K (16%; +58 K) in 18 lowest reported temperatures of growth, against 47 K for guessing, and by 267 K (50%; +255 K) in 8 of decomposition, or 126 K (24%; +37 K) with graphite, against 86 K. Temperatures outside 50 to 650 °C count as those ends, and without graphite 9 of the 15 precursors didn't decompose below 650 °C. Most of the processes that grew the metal burn the ligands of Ru, Rh or Ir, and none confirms the model's growth from a chloride, or of a silicide or an aluminide.", "The model also missed our pass mark on published processes for Co, Cu, Ni, Pt, W and four nitrides, with no silicide or aluminide among them. They were listed beforehand, but the model was then changed after runs on closely related cycles, and a few weren't calculated. In rev-vdW-DF2 it grew the metal in 13 of 15 that did (7 if every adsorbate crowds every other, and 4 in RPBE), though two of those were only a Cu precursor's own decomposition. The count stayed at 13 until more of nitrogen's steps were added, which made it 14, but that came after these results had been seen, so the gain is no test. It grew the metal in just 2 of 12 more that had been set aside as poorer tests. It grew a conducting nitride in 2 of 10 that did, and only from 450 °C. Of 28 that gave an oxide, another nitride or nothing, it wrongly grew the conductor in 11 (4 with that crowding), and nothing in 14. With O₂ or O₃ as the only co-reactant, all 12 processes of Co, Cu, Ni and W really gave oxides, but it gave the metal in 7. It was off by a mean 122 K (23% of the absolute temperature; +89 K with its sign) in 11 lowest reported temperatures of growth, most of all on the nitrides, against 79 K for guessing their median. In 11 temperatures of decomposition, many only bounds and none on Cu or Ni, it was off by 264 K (51%; +264 K), or 135 K (26%; +84 K) with graphite, against 66 K. Those figures count as 650 °C the 2 that didn't grow below that, and the 7 that didn't decompose (1 with graphite).", "Against the tabulated enthalpies of 26 whole reactions of 12 precursors (halides, carbonyls and RuO₄), for each molecule of precursor, the mean absolute error was 1.57 eV (47% of the mean size) in rev-vdW-DF2, 1.59 (47%) in r²SCAN+rVV10, 1.94 (57%) in optB88-vdW and 1.76 (52%) in RPBE. Every one was too far uphill in every method, so the methods' spread doesn't show this error. VASP repeated three of them in all but RPBE, and was a further 0.05 to 0.36 eV uphill (2% to 13% of the error). In rev-vdW-DF2, 93 differences between them of over 0.3 eV (5.1 on average) were 15% off, and 95% had the right sign. So rev-vdW-DF2 missed our pass mark (0.5 eV and 15%). For 3 that burn two precursors' ligands, the mean absolute error was 5.53 eV (8.9% of the mean size) in rev-vdW-DF2, 4.46 (7.1%) in r²SCAN+rVV10, 5.67 (9.1%) in optB88-vdW and 4.88 (7.8%) in RPBE. So rev-vdW-DF2 missed our pass mark (the same).", "Against 15 barriers of small molecules on Ru, Rh, Ir and NiAl, derived from measurements (three are those of functionals that match molecular beams, one of them RPBE), the mean absolute error was 0.41 eV (46% of the mean size) in rev-vdW-DF2, 0.50 (55%) in r²SCAN+rVV10, 0.35 (39%) in optB88-vdW and 0.16 (18%) in RPBE. On average rev-vdW-DF2 put the 7 from the gas 0.56 eV (77%) too low, the 5 splittings on the surface 0.29 eV (31%) too low and the 3 recombinations 0.28 eV (22%) too high. In rev-vdW-DF2, 29 differences between them of over 0.2 eV (0.87 on average) were 58% off, and 86% had the right sign. So rev-vdW-DF2 missed our pass mark (0.2 eV and 25%, with differences under 50% off and 85% right in sign). RPBE met it. Trends between faces are barely tested. No measured case had a halogen, a precursor or a large ligand, or was on Mo or a silicide.", "Against 9 binding energies of H, O and small molecules on Ru, Rh and Ir, derived from measurements, the mean absolute error was 0.33 eV (29% of the mean size) in rev-vdW-DF2, 0.49 (43%) in r²SCAN+rVV10, 0.33 (29%) in optB88-vdW and 0.29 (25%) in RPBE. In rev-vdW-DF2, all of them were too strong. RPBE's error is mostly that of NH₃ and two alkanes, which it binds too weakly or not at all. In rev-vdW-DF2, 7 differences between them of over 0.2 eV (0.61 on average) were 25% off, and 100% had the right sign. So rev-vdW-DF2 missed our pass mark (0.2 eV and 25%, with differences under 50% off and 85% right in sign). Trends between faces are barely tested. No measured case had a halogen, a precursor or a large ligand, or was on Mo or a compound."], "this_network": {"fragments": 78, "steps": {"with a saddle": 109, "with no saddle on their lowest proposed path": 1, "with an estimated top": 2}, "layers": 16}, "how_steps_are_given": "All are for the bare face, and count from reactants that lie apart, so crowding changes them. A rate is the constant times each reactant's coverage, and a landing's is for one site at its dose's pressure. The bonds and the prefactor are rev-vdW-DF2's, and the prefactor goes with the electronic barrier at 300 °C. The lists of fastest steps rank only scissions, chosen transfers and desorption, and not additions or most other reverse steps, which may be faster.", "cycle": {"simulation": "rev-vdW-DF2's at 200 °C", "outcome": "the cycles deposit an excess of the co-reactant's metal, off the film's composition; the co-reactant by itself, from the clean face, goes on depositing its own metal", "its last cycle's balance for each Ni atom, to two figures, without traces but with side reactions, which an endless supply of gas can make huge": "0.96 NiCp2(g) + 9.2e+06 AlH3(N(CH3)3)(g) → 0.045 Ni2Al3(s) + 0.0077 Ni3Al4(s) + 0.89 NiAl3(s) + 9.2e+06 Al(s) + 1.6 AlCp(g) + 0.11 AlH3(g) + 0.32 CpH(g) + 9.2e+06 N(CH3)3(g) + 1.4e+07 H2(g)", "route": "One closed route along that cycle's net flows, for one unit of NiAl3. Others run beside it, so its net reaction needn't be the balance.", "net": {"reaction": "NiCp2(g) + 5 AlH3(N(CH3)3)(g) → NiAl3(s) + 2 AlCp(g) + 5 N(CH3)3(g) + 15/2 H2(g)", "electronic energy, and free energy at 200, 300 and 400 °C with each gas at 1 bar, in eV": {"rev-vdW-DF2": [-1.04, -6.28, -7.29, -8.31], "r²SCAN+rVV10": [-0.04, -5.28, -6.29, -7.31], "optB88-vdW": [-0.29, -5.52, -6.54, -7.56], "RPBE": [-2.12, -7.36, -8.37, -9.39]}, "agreement": "The functionals agree on the sign at 300 °C, where they differ by up to 2.08 eV, or 29% of its mean size.", "by_other_methods": {"about": "Enthalpy at 298 K, partly from measurement. The gases and the solid's free atoms are in each method, in Gaussians, with rev-vdW-DF2's vibrations. It has no spin–orbit coupling, whose lowering of a heavy atom would put deposition further downhill. No rate or simulation uses it. Against the tabulated enthalpies of 12 reductions of gaseous halides and oxides by H₂, the mean absolute error was 0.46 eV (20% of the mean size) in ωB97M-V, 0.55 (23%) in ωB97M(2) and 0.35 (15%) in CCSD(T). So ωB97M-V missed our pass mark (0.5 eV and 15%). On the 26 reactions by which the slabs' methods were checked, the mean absolute error was 0.72 eV (21% of the mean size) in ωB97M-V, 0.85 (25%) in ωB97M(2) and 0.32 (9.4%) in CCSD(T). On the 3 that burn ligands, the mean absolute error was 1.68 eV (2.7% of the mean size) in ωB97M-V, 1.68 (2.7%) in ωB97M(2) and 0.32 (2.1%) in CCSD(T) (on the 1 that gave a value). No scored case had Rh or Ir. The double hybrid ωB97M(2) can break down on Ni and Co complexes: it gives 4.0 eV for Ni(CO)4 → Ni + 4 CO, over twice CCSD(T)'s 1.9. No scored case had Co.", "enthalpy_at_25_°C_eV": {"CCSD(T)": 0.25, "ωB97M-V": -0.45, "ωB97M(2)": 0.53}}}, "doses": [{"dose": "NiCp2", "sum": "Al(s) + NiCp2(g) → AlCp(g) + Ni(Cp)*", "steps": [{"step": "NiCp2(g) → NiCp2*", "rev-vdW-DF2": [-1.91, 0.0, 3.8, 3.7, 3.7], "r²SCAN+rVV10": [-1.6, 0.0, 3.8, 3.7, 3.7], "optB88-vdW": [-1.95, 0.0, 3.8, 3.7, 3.7], "RPBE": [-0.85, 0.0, 3.8, 3.7, 3.7]}, {"step": "NiCp2* → Ni(Cp)* + (Cp)*", "note": "Its top is the highest of several saddles.", "rev-vdW-DF2": [-3.15, 2.4, 4.3, 5.6], "r²SCAN+rVV10": [-3.32, 1.0, 3.4, 5.1, 6.3], "optB88-vdW": [-3.19, 2.8, 4.7, 5.9], "RPBE": [-2.71, -0.3, 2.0, 3.7], "bonds_at_the_saddle": "Ni–C 2.16 Å", "log10_prefactor": 13.9}, {"step": "Al(s) → Al*", "reaction_energy_eV": {"rev-vdW-DF2": -0.08, "r²SCAN+rVV10": 0.0, "optB88-vdW": -0.17, "RPBE": -0.1}}, {"step": "Al* + (Cp)* → Al(Cp)*", "rev-vdW-DF2": [0.81, 2.4, 4.5, 5.9], "r²SCAN+rVV10": [0.78, 2.4, 4.4, 5.8], "optB88-vdW": [0.85, 1.06, 2.3, 4.3, 5.8], "RPBE": [0.25, 0.9, 4.0, 5.7, 7.0], "bonds_at_the_saddle": "Al–C 2.46 Å", "log10_prefactor": 13.7}, {"step": "Al(Cp)* → AlCp(g)", "rev-vdW-DF2": [1.69, 1.69, -1.4, 1.5, 3.6], "r²SCAN+rVV10": [1.94, 1.94, -4.0, -0.6, 1.7], "optB88-vdW": [1.69, 1.69, -1.4, 1.6, 3.6], "RPBE": [1.34, 1.34, 2.4, 4.6, 6.2], "log10_prefactor": 16.4}]}, {"dose": "AlH3(N(CH3)3)", "sum": "5 AlH3(N(CH3)3)(g) + Ni(Cp)* → NiAl3(s) + Al(s) + AlCp(g) + 5 N(CH3)3(g) + 15/2 H2(g)", "steps": [{"step": "AlH3(N(CH3)3)(g) → AlH3(N(CH3)3)*", "times": "5", "rev-vdW-DF2": [-2.08, 0.0, 4.9, 4.9, 4.9], "r²SCAN+rVV10": [-2.41, 0.0, 4.9, 4.9, 4.9], "optB88-vdW": [-2.03, 0.0, 4.9, 4.9, 4.9], "RPBE": [-1.3, 0.0, 4.9, 4.9, 4.9]}, {"step": "AlH3(N(CH3)3)* → AlH2(N(CH3)3)* + H*", "times": "5", "rev-vdW-DF2": [0.09, 0.49, 9.1, 9.9, 10.5], "r²SCAN+rVV10": [0.17, 0.61, 7.9, 8.9, 9.7], "optB88-vdW": [0.06, 0.49, 9.1, 9.9, 10.5], "RPBE": [0.03, 0.41, 9.9, 10.6, 11.1], "bonds_at_the_saddle": "Al–H 2.98 Å", "log10_prefactor": 14.2}, {"step": "AlH2(N(CH3)3)* → AlH(N(CH3)3)* + H*", "times": "4", "rev-vdW-DF2": [-0.09, 0.36, 9.9, 10.5, 11.0], "r²SCAN+rVV10": [-0.05, 0.44, 9.1, 9.8, 10.4], "optB88-vdW": [-0.12, 0.37, 9.8, 10.5, 10.9], "RPBE": [-0.23, 0.32, 10.4, 10.9, 11.3], "bonds_at_the_saddle": "Al–H 2.82 Å", "log10_prefactor": 13.7}, {"step": "AlH2(N(CH3)3)* → AlH2* + N(CH3)3*", "note": "Its top isn't a converged saddle, but is held where a learned potential's was.", "rev-vdW-DF2": [-0.08, 0.73, 6.8, 8.1, 9.0], "r²SCAN+rVV10": [0.02, 0.87, 5.2, 6.8, 7.9], "optB88-vdW": [-0.08, 0.66, 7.5, 8.7, 9.5], "RPBE": [0.09, 0.57, 8.4, 9.4, 10.1], "log10_prefactor": 14.5}, {"step": "AlH(N(CH3)3)* → Al(N(CH3)3)* + H*", "times": "4", "rev-vdW-DF2": [-0.28, 0.29, 10.0, 10.5, 10.9], "r²SCAN+rVV10": [-0.28, 0.33, 9.6, 10.2, 10.6], "optB88-vdW": [-0.31, 0.26, 10.4, 10.8, 11.1], "RPBE": [-0.38, 0.35, 9.3, 9.9, 10.4], "bonds_at_the_saddle": "Al–H 3.05 Å", "log10_prefactor": 13.1}, {"step": "Ni(Cp)* → Ni* + (Cp)*", "rev-vdW-DF2": [0.71, 1.43, -2.2, 0.2, 2.0], "r²SCAN+rVV10": [1.11, 1.73, -5.3, -2.4, -0.2], "optB88-vdW": [0.59, 1.36, -1.5, 0.8, 2.5], "RPBE": [0.89, 1.75, -5.6, -2.6, -0.4], "bonds_at_the_saddle": "Ni–C 2.28 Å", "log10_prefactor": 12.8}, {"step": "Al(N(CH3)3)* → Al* + N(CH3)3*", "times": "4", "rev-vdW-DF2": [-0.09, 0.68, 6.8, 7.9, 8.8], "r²SCAN+rVV10": [-0.04, 0.83, 5.1, 6.6, 7.7], "optB88-vdW": [-0.09, 0.65, 7.1, 8.3, 9.1], "RPBE": [0.21, 0.66, 7.0, 8.2, 9.0], "bonds_at_the_saddle": "Al–N 3.43 Å", "log10_prefactor": 13.9}, {"step": "N(CH3)3* → N(CH3)3(g)", "times": "5", "rev-vdW-DF2": [1.11, 1.11, 6.1, 7.9, 9.2], "r²SCAN+rVV10": [1.2, 1.2, 5.1, 7.1, 8.5], "optB88-vdW": [1.15, 1.15, 5.6, 7.5, 8.8], "RPBE": [0.3, 0.3, 13.0, 13.1, 13.1], "log10_prefactor": 17.6}, {"step": "AlH2* → AlH* + H*", "rev-vdW-DF2": [-0.17, 0.25, 11.1, 11.5, 11.8], "r²SCAN+rVV10": [-0.2, 0.28, 10.8, 11.3, 11.6], "optB88-vdW": [-0.22, 0.22, 11.5, 11.8, 12.1], "RPBE": [-0.28, 0.14, 12.3, 12.5, 12.7], "bonds_at_the_saddle": "Al–H 3.00 Å", "log10_prefactor": 13.7}, {"step": "AlH* + (Cp)* → AlH(Cp)*", "rev-vdW-DF2": [0.61, 0.94, 2.8, 4.5, 5.7], "r²SCAN+rVV10": [0.59, 1.06, 1.6, 3.5, 4.9], "optB88-vdW": [0.63, 0.98, 2.5, 4.2, 5.4], "RPBE": [0.62, 1.0, 2.3, 4.1, 5.3], "bonds_at_the_saddle": "Al–C 2.31 Å", "log10_prefactor": 12.8}, {"step": "AlH(Cp)* → Al(Cp)* + H*", "rev-vdW-DF2": [-0.02, 0.24, 11.2, 11.8, 12.2], "r²SCAN+rVV10": [0.0, 0.35, 10.0, 10.8, 11.4], "optB88-vdW": [0.0, 0.24, 11.2, 11.8, 12.2], "RPBE": [-0.59, 0.0, 13.0, 13.1, 13.1], "bonds_at_the_saddle": "Al–H 2.69 Å", "log10_prefactor": 13.9}, {"step": "Al(Cp)* → AlCp(g)", "values": "as above"}, {"step": "2 H* → H2*", "times": "15/2", "rev-vdW-DF2": [0.8, 2.4, 4.2, 5.6], "r²SCAN+rVV10": [0.92, 1.19, 0.9, 3.0, 4.5], "optB88-vdW": [0.87, 1.13, 1.5, 3.5, 5.0], "RPBE": [0.73, 2.3, 4.2, 5.6], "bonds_at_the_saddle": "H–H 0.92 Å", "log10_prefactor": 13.4}, {"step": "H2* → H2(g)", "times": "15/2", "rev-vdW-DF2": [0.05, 0.05, 11.5, 11.4, 11.3], "r²SCAN+rVV10": [0.05, 0.05, 11.5, 11.4, 11.3], "optB88-vdW": [0.06, 0.06, 11.3, 11.3, 11.2], "RPBE": [-0.01, 0.0, 12.1, 11.9, 11.8], "log10_prefactor": 11.8}, {"step": "Ni* → Ni(s)", "reaction_energy_eV": {"rev-vdW-DF2": 0.06, "r²SCAN+rVV10": -0.2, "optB88-vdW": 0.13, "RPBE": 0.2}}, {"step": "1/3 Ni(s) + Al* → 1/3 NiAl3(s)", "times": "3", "reaction_energy_eV": {"rev-vdW-DF2": -0.47, "r²SCAN+rVV10": -0.54, "optB88-vdW": -0.41, "RPBE": -0.43}}, {"step": "Al* → Al(s)", "reaction_energy_eV": {"rev-vdW-DF2": 0.08, "r²SCAN+rVV10": 0.0, "optB88-vdW": 0.17, "RPBE": 0.1}}]}]}, "competing_reactions": {"fastest_steps_of_each_reactant_and_ligand": {"NiCp2*": [{"step": "NiCp2* → Ni(Cp)* + (Cp)*", "values": "as above"}, {"step": "NiCp2* → Ni(cyclo[CCHCHCHCH])(Cp)* + H*", "rev-vdW-DF2": [-2.39, 0.3, 2.6, 4.2], "r²SCAN+rVV10": [-2.48, 1.42, -0.3, 2.0, 3.7], "optB88-vdW": [-2.47, 1.33, 0.6, 2.8, 4.4], "RPBE": [-1.8, 1.38, 0.0, 2.3, 4.0], "bonds_at_the_saddle": "C–H 1.75 Å", "log10_prefactor": 14.5}, {"step": "NiCp2* → NiCp2(g)", "rev-vdW-DF2": [1.91, 1.91, -1.6, 1.8, 4.2], "r²SCAN+rVV10": [1.6, 1.6, 1.6, 4.5, 6.5], "optB88-vdW": [1.95, 1.95, -2.1, 1.4, 3.9], "RPBE": [0.85, 0.85, 9.7, 11.2, 12.2], "log10_prefactor": 18.6}], "AlH3(N(CH3)3)*": [{"step": "AlH3(N(CH3)3)* → AlH2(N(CH3)3)* + H*", "values": "as above"}, {"step": "AlH3(N(CH3)3)* → AlH3* + N(CH3)3*", "rev-vdW-DF2": [0.0, 1.03, 3.4, 5.3, 6.5], "r²SCAN+rVV10": [0.12, 1.18, 1.8, 3.9, 5.4], "optB88-vdW": [-0.01, 1.02, 3.5, 5.3, 6.6], "RPBE": [0.14, 0.92, 4.6, 6.2, 7.3], "bonds_at_the_saddle": "Al–N 3.23 Å", "log10_prefactor": 14.3}, {"step": "AlH3(N(CH3)3)* → AlH3(N(CH3)3)(g)", "rev-vdW-DF2": [2.08, 2.08, -3.2, 0.5, 3.0], "r²SCAN+rVV10": [2.41, 2.41, -6.8, -2.5, 0.5], "optB88-vdW": [2.03, 2.03, -2.7, 0.9, 3.4], "RPBE": [1.3, 1.3, 5.1, 7.3, 8.8], "log10_prefactor": 18.7}], "(Cp)*": [{"step": "(Cp)* → cyclo[CCHCHCHCH]* + H*", "rev-vdW-DF2": [0.04, 1.57, -2.0, 0.7, 2.6], "r²SCAN+rVV10": [0.0, 1.54, -1.6, 1.0, 2.9], "optB88-vdW": [-0.01, 1.61, -2.4, 0.3, 2.3], "RPBE": [-0.03, 1.7, -3.4, -0.5, 1.6], "bonds_at_the_saddle": "C–H 1.53 Å", "log10_prefactor": 14.5}, {"step": "(Cp)* → CHCHCHCHCH*", "rev-vdW-DF2": [0.2, 1.62, -3.2, -0.3, 1.7], "r²SCAN+rVV10": [0.08, 1.6, -3.1, -0.2, 1.8], "optB88-vdW": [0.13, 1.63, -3.4, -0.4, 1.7], "RPBE": [0.31, 1.69, -4.0, -1.0, 1.2], "bonds_at_the_saddle": "C–C 2.15 Å", "log10_prefactor": 13.9}], "N(CH3)3*": [{"step": "N(CH3)3* → N(CH3)3(g)", "values": "as above"}, {"step": "N(CH3)3* → CH3N(CH2)CH3* + H*", "rev-vdW-DF2": [-0.57, 1.21, 1.5, 3.4, 4.8], "r²SCAN+rVV10": [-0.63, 1.29, 0.7, 2.7, 4.2], "optB88-vdW": [-0.64, 1.25, 3.1, 4.5], "RPBE": [-0.49, 1.34, 0.1, 2.3, 3.8], "bonds_at_the_saddle": "C–H 1.51 Å", "log10_prefactor": 14.1}]}, "the_precursor_alone": {"about": "One dose and purge of the precursor on the clean face at 400 °C, in rev-vdW-DF2's simulation.", "gases_given_off_less_taken_up_per_nm2": {"NiCp2(g)": -3.0, "CpH(g)": 2.7, "H2(g)": 1.7, "AlCp(g)": 0.22}, "left_on_each_nm2": {"cyclo[CCCHCHCH]*": 3.0, "Ni*": 0.2, "CH*": 0.13, "CHCHCH*": 0.05}, "one_of_its_routes": "Ni2Al3(s) + NiCp2(g) → 3 NiAl(s) + CpH(g) + cyclo[CCCHCHCH]* + 1/2 H2(g)", "steps": [{"step": "NiCp2(g) → NiCp2*", "values": "as above"}, {"step": "NiCp2* → Ni(Cp)* + (Cp)*", "values": "as above"}, {"step": "Ni(Cp)* → Ni(cyclo[CCHCHCHCH])* + H*", "rev-vdW-DF2": [0.26, 1.57, -2.4, 0.2, 2.0], "r²SCAN+rVV10": [0.27, 1.71, -3.9, -1.0, 1.0], "optB88-vdW": [0.21, 1.6, -2.7, 0.0, 1.8], "RPBE": [0.33, 1.71, -3.8, -1.0, 1.0], "bonds_at_the_saddle": "C–H 1.58 Å", "log10_prefactor": 14.0}, {"step": "Ni(cyclo[CCHCHCHCH])* → Ni* + cyclo[CCHCHCHCH]*", "rev-vdW-DF2": [0.49, 1.46, -1.6, 1.0, 2.9], "r²SCAN+rVV10": [0.84, 1.75, -4.6, -1.5, 0.8], "optB88-vdW": [0.36, 1.39, -0.9, 1.7, 3.4], "RPBE": [0.53, 1.59, -3.0, -0.1, 2.0], "bonds_at_the_saddle": "Ni–C 3.08 Å", "log10_prefactor": 13.9}, {"step": "cyclo[CCHCHCHCH]* → cyclo[CCCHCHCH]* + H*", "rev-vdW-DF2": [-0.36, 1.36, 0.0, 2.3, 3.9], "r²SCAN+rVV10": [-0.53, 1.3, 0.6, 2.8, 4.3], "optB88-vdW": [-0.41, 1.38, -0.2, 2.1, 3.7], "RPBE": [-0.24, 1.52, -1.7, 0.9, 2.7], "bonds_at_the_saddle": "C–H 1.65 Å", "log10_prefactor": 14.2}, {"step": "(Cp)* + H* → CpH*", "rev-vdW-DF2": [0.13, 0.9, 3.5, 5.2, 6.4], "r²SCAN+rVV10": [0.09, 0.91, 3.3, 5.1, 6.3], "optB88-vdW": [0.19, 0.92, 3.2, 4.9, 6.2], "RPBE": [0.09, 0.82, 4.3, 5.9, 7.0], "bonds_at_the_saddle": "C–H 1.67 Å", "log10_prefactor": 13.1}, {"step": "CpH* → CpH(g)", "rev-vdW-DF2": [1.99, 1.99, -2.6, 1.0, 3.4], "r²SCAN+rVV10": [2.13, 2.13, -4.2, -0.3, 2.4], "optB88-vdW": [2.02, 2.02, -3.0, 0.7, 3.2], "RPBE": [1.03, 1.03, 7.6, 9.4, 10.6], "log10_prefactor": 18.5}, {"step": "2 H* → H2*", "times": "1/2", "values": "as above"}, {"step": "H2* → H2(g)", "times": "1/2", "values": "as above"}, {"step": "Ni* → Ni(s)", "values": "as above"}, {"step": "Ni2Al3(s) → 2 NiAl(s) + Al*", "reaction_energy_eV": {"rev-vdW-DF2": 0.41, "r²SCAN+rVV10": 0.47, "optB88-vdW": 0.44, "RPBE": 0.33}}, {"step": "1/3 Ni(s) + Al* → 1/3 NiAl3(s)", "times": "3", "values": "as above"}, {"step": "1/2 NiAl3(s) → 1/2 NiAl(s) + Al*", "times": "2", "reaction_energy_eV": {"rev-vdW-DF2": 0.09, "r²SCAN+rVV10": 0.14, "optB88-vdW": 0.04, "RPBE": 0.05}}]}, "by_thermodynamics": {"about": "Each reactant's most favourable overall reaction by itself or with the film, whatever its rate, among the calculated solids and this network's gases, by rev-vdW-DF2's free energy at 300 °C.", "NiCp2": {"reaction": "Ni2Al3(s) + NiCp2(g) → 3 NiAl(s) + 15/2 C(s) + 5/2 CH4(g)", "electronic energy, and free energy at 200, 300 and 400 °C with each gas at 1 bar, in eV": {"rev-vdW-DF2": [-6.35, -7.07, -7.21, -7.33], "r²SCAN+rVV10": [-6.23, -6.95, -7.09, -7.21], "optB88-vdW": [-6.35, -7.07, -7.21, -7.33], "RPBE": [-5.18, -5.9, -6.04, -6.17]}, "agreement": "The functionals agree on the sign at 300 °C, where they differ by up to 1.17 eV, or 17% of its mean size."}, "AlH3(N(CH3)3)": {"reaction": "AlH3(N(CH3)3)(g) → AlN(s) + 3 CH4(g)", "electronic energy, and free energy at 200, 300 and 400 °C with each gas at 1 bar, in eV": {"rev-vdW-DF2": [-4.87, -5.97, -6.21, -6.44], "r²SCAN+rVV10": [-5.29, -6.39, -6.63, -6.86], "optB88-vdW": [-4.94, -6.04, -6.27, -6.5], "RPBE": [-4.98, -6.09, -6.32, -6.55]}, "agreement": "The functionals agree on the sign at 300 °C, where they differ by up to 0.42 eV, or 7% of its mean size."}}, "decomposition_in_the_gas": {"method": "Single points in Gaussian bases in our DFT code, on PBE0-D3(BJ) structures, for the single steps that a search with the learned potential OrbMol-v2 found likeliest. Saddles have transition-state theory's rates, and bonds that break without one a ceiling, from rejoining at every collision. The rates are for 10 Pa of the vapour in 100 Pa of N2, and are forward ones alone, so less is lost where the products rejoin. Surfaces, chains and routes of several steps aren't counted, and can be far faster. Against 5 measured rates of silanes' and aluminium alkyls' eliminations at high pressure, the rates were off by a mean factor of 18.1 in ωB97M-V, 19.8 in PBE0-D3(BJ) and 86.0 in r²SCAN-D4. As free-energy barriers, in ωB97M-V, 8 differences between them of over 0.2 eV (0.68 on average) were 29% off, and 100% had the right sign. So ωB97M-V missed our pass mark (tenfold, with differences under 50% off and 85% right in sign). No transition metal's rate was checked, nor the slowing at low pressure. These rates aren't in the simulation.", "NiCp2": {"fastest_at_400_°C": "NiCp2 → NiCp + Cp", "doubts": ["Some of these results are doubtful; see the notes after them."], "log10 of a ceiling on the calculated channels' forward rate per second at 200, 300 and 400 °C": {"ωB97M-V": [-16.3, -10.0, -5.5], "PBE0-D3(BJ)": [-17.3, -10.8, -6.2], "r²SCAN-D4": [-20.6, -13.5, -8.5], "ωB97M(2)": [-19.8, -12.8, -7.9], "CCSD(T)": [-20.6, -13.5, -8.5]}, "notes_on_the_results": {"doubts": ["ωB97M-V's energy of NiCp2 → NiCp + Cp is 38 kJ/mol below CCSD(T)'s 390 (both electronic), so the main value is unsure."]}}, "AlH3(N(CH3)3)": {"fastest_at_400_°C": "AlH3(N(CH3)3) → AlH3 + N(CH3)3", "log10 of a ceiling on the calculated channels' forward rate per second at 200, 300 and 400 °C": {"ωB97M-V": [2.3, 4.2, 5.3], "PBE0-D3(BJ)": [2.3, 4.2, 5.3], "r²SCAN-D4": [2.0, 4.1, 5.2], "ωB97M(2)": [2.2, 4.2, 5.3], "CCSD(T)": [2.1, 4.1, 5.3]}}}}, "simulated_growth": {"about": "Simulated every 25 °C. Growth is the metal's atoms a nm² in the last cycle, and counts from 0.15. That deposit may then still be changing, by tenfold or more. What one reactant deposits otherwise is named at about that share, and etching is a net loss of the metal. Such rates assume an endless supply of gas. Self-limited growth needn't be saturated, since the cycle may clear the residues that stop a reactant by itself. A window is where growth is self-limited, the metal's share of the deposit is within 9 at.% of the film's, the precursor doesn't go on depositing with its residues, and no foreign solid is named. One is named only if it's favoured at the end of every dose (in unlimited growth, of the precursor's), among the elements and the incomplete set of compounds, nearly all binary, that were calculated. The face also has to hold over one atom a nm² of each of its foreign elements, even if only in whole ligands, so a solid may be favoured within a window too. Of several, the one that gains most for each of its atoms is named, though another may be more stable. All four functionals put every checked deposition from a halide, a carbonyl or RuO4 too far uphill, by about half of its enthalpy's mean size, so a lack of growth, or etching, may be false even where they agree.", "doubt": "The precursor's carbon has no sink in the model's main runs, so any that stays shuts the face, and limits the growth by assumption. A lack of deposition by the precursor alone, or a window's upper end, is therefore no sign that it's stable. In the other limit, if its carbon can also become graphite with no barrier, which may be too easy, the precursor alone first goes on depositing at 450 °C in rev-vdW-DF2. Only bare C atoms and chains become graphite, so any other fragments can jam the face, and delay that by over 100 K. No calculated solid limits how fast AlH3 can leave, so that volatility is assumed.", "rev-vdW-DF2": {"°C": [100, 150, 250, 300, 350, 400], "Ni in a cycle": [0, 0.0091], "Al in a cycle": [10000000, 12000000, 11000000, 11000000], "Ni from the precursor alone, with no sink for its carbon": [0, 0, 0, 0, 0, 0, 0], "Ni from the precursor alone, if its residues can form solids, and its carbon graphite, with no barrier": [0, 0, 0, 0, 0, 0, 0], "atoms from AlH3(N(CH3)3) alone, in one dose after a long exposure of the clean face": [2700000, 830000], "still_changing_in_the_last_cycle": "200 °C", "C left in broken ligands by its first dose": [15, 15, 15]}, "r²SCAN+rVV10": {"outcomes": {"50 °C": "no growth of Ni2Al3; the co-reactant by itself, from the clean face, goes on depositing its own metal", "75 to 125 °C": "the cycles deposit an excess of the co-reactant's metal; the co-reactant by itself, from the clean face, goes on depositing its own metal", "150 to 225 °C": "the cycles deposit an excess of the co-reactant's metal, with solid Al4C3 favoured; the co-reactant by itself, from the clean face, goes on depositing its own metal", "250 to 350 °C": "the cycles deposit an excess of the co-reactant's metal; the co-reactant by itself, from the clean face, goes on depositing its own metal", "375 to 400 °C": "the cycles deposit an excess of the co-reactant's metal, with solid Al4C3 favoured; the co-reactant by itself, from the clean face, goes on depositing its own metal", "425 °C": "the cycles deposit an excess of the co-reactant's metal; the co-reactant by itself, from the clean face, goes on depositing its own metal", "450 to 650 °C": "the cycles deposit an excess of the co-reactant's metal, with solid AlN favoured; the co-reactant by itself, from the clean face, goes on depositing its own metal"}, "°C": [100, 150, 250, 300, 350, 400], "Ni in a cycle": [0, 0, 0, 0.0089, 0.014, 0.14, 0.13], "Al in a cycle": [34, 9900000, 11000000], "Ni from the precursor alone, with no sink for its carbon": [0, 0, 0, 0.011, 0, 0, 0], "Ni from the precursor alone, if its residues can form solids, and its carbon graphite, with no barrier": [0, 0, 0, 0.011, 0, 0, 0.009], "atoms from AlH3(N(CH3)3) alone, in one dose after a long exposure of the clean face": [34, 3600000, 4800000], "still_changing_in_the_last_cycle": "275 and 375 °C", "C left in broken ligands by its first dose": [0, 0.71, 3.1, 7.0, 12, 13], "at_50_°C_where_the_cycles_give_no_growth": {"left_on_each_nm2": {"Al*": 5.9, "H*": 3.9, "AlH3(N(CH3)3)*": 3.3, "Ni(Cp)*": 2.5}}}, "optB88-vdW": {"°C": [100, 150, 250, 300, 350, 400], "Ni in a cycle": [0], "Al in a cycle": [3000000, 11000000, 11000000], "Ni from the precursor alone, with no sink for its carbon": [0, 0, 0, 0, 0, 0, 0], "Ni from the precursor alone, if its residues can form solids, and its carbon graphite, with no barrier": [0, 0, 0, 0, 0, 0, 0], "atoms from AlH3(N(CH3)3) alone, in one dose after a long exposure of the clean face": [1300000, 1200000], "still_changing_in_the_last_cycle": "200 to 250 °C", "C left in broken ligands by its first dose": [15, 16, 16]}, "RPBE": {"outcomes": {"50 to 550 °C": "the cycles deposit an excess of the co-reactant's metal; the co-reactant by itself, from the clean face, goes on depositing its own metal", "575 to 650 °C": "the cycles deposit an excess of the co-reactant's metal, with solid AlN favoured; the co-reactant by itself, from the clean face, goes on depositing its own metal"}, "°C": [100, 150, 250, 300, 350, 400], "Ni in a cycle": [0, 0, 0, 0, 0, 0, 0], "Al in a cycle": [1100000, 4400000, 9200000, 10000000, 10000000], "Ni from the precursor alone, with no sink for its carbon": [0, 0, 0, 0, 0, 0, 0], "Ni from the precursor alone, if its residues can form solids, and its carbon graphite, with no barrier": [0, 0, 0, 0, 0, 0, 0], "atoms from AlH3(N(CH3)3) alone, in one dose after a long exposure of the clean face": [1100000, 4400000, 9200000, 10000000, 10000000], "still_changing_in_the_last_cycle": "550 to 650 °C", "C left in broken ligands by its first dose": [0, 0, 0, 0, 0]}}, "one_simulated_cycle": {"about": "Only the largest amounts are given.", "doses": [{"dose": "NiCp2", "gases_given_off_less_taken_up": {"AlCp(g)": 0.069, "H2(g)": 0.024}, "left_after_its_purge": {"Al*": 12, "Ni(Cp)*": 1.4, "cyclo[CCCHCHCH]*": 1.4, "Al(Cp)*": 0.2, "Ni(cyclo[CCHCHCHCH])*": 0.058}, "change_in_solids": {"Al(s)": -0.41, "NiAl3(s)": 0.058}}, {"dose": "AlH3(N(CH3)3)", "gases_given_off_less_taken_up": {"H2(g)": 2500000, "CpH(g)": 0.059, "AlH3(g)": 0.019, "AlH2Cp(g)": 0.0075}, "left_after_its_purge": {"Al*": 12, "cyclo[CCCHCHCH]*": 1.4}, "change_in_solids": {"NiAl3(s)": 0.1}}]}, "simulated_window_up_to_400_°C": {"rev-vdW-DF2": "none", "r²SCAN+rVV10": "none", "optB88-vdW": "none", "RPBE": "none", "agreement": "No functional has one.", "rev-vdW-DF2, if every adsorbate crowds every other": "none"}}